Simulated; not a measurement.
{"formula": "HoMnGe", "space_group": "Pnma", "property": "altermagnetism and spin splitting", "method": {"name": "r²SCAN", "program": "our DFT code", "known_error": "Its classing of a given order agreed with a second analysis for all 137 antiferromagnets in our tests, so it is as sure as the calculated order and structure."}, "notes": ["In the calculated order, spins are opposed in all of the Mn–Mn pairs at 3.04 Å and in none at 4.12 Å. The real crystal's pattern can be another.", "The class leaves out the moments of the 4f electrons that are held in the core, and so holds only while those have no order of their own.", "The remaining notes are on the crystal's structure and ground state.", "Ho is calculated as trivalent, with its 4f electrons held in the core, so their moment and levels are left out. Its PAW file is pslibrary's, regenerated with an added f projector that was set by agreement with VASP.", "A non-collinear magnetic order, of which none was calculated, may be lower.", "r²SCAN can give a metal moments that are too large, or that the real one lacks, and can choose the wrong order.", "r²SCAN's large moments on Mn made several metals' volumes over 5% too large in our tests."], "values": {"is_altermagnet_without_4f_moments": false, "largest_spin_moment_within_a_sphere_without_4f_moments_μB": 3.76, "best_other_order_less_best_altermagnet_meV_per_magnetic_atom": -20}, "structure": {"cell": {"a": 6.995, "b": 4.121, "c": 8.119}, "sites": [["Ho", "4c", 0.0236, 0.25, 0.1816], ["Mn", "4c", 0.1423, 0.25, 0.5618], ["Ge", "4c", 0.2723, 0.25, 0.8809]], "relaxed_in": "r²SCAN", "starting_structure": "a measured one from the Crystallography Open Database"}, "ground_state": {"method": "r²SCAN", "program": "our DFT code", "energy_above_hull_meV_per_atom": 0, "magnetic_order_without_4f_moments": "antiferromagnetic"}, "notes_on_the_results": {"notes": ["It isn't an altermagnet, since an inversion takes one spin's atoms to the other's, which makes the two spins' bands the same at every k-point. Of the orders that were searched, the best altermagnet lies 20 meV per Mn higher. That compares the best order of each sort on the structure and k-points of the search's rougher runs, and so leaves out what each gains by relaxing."]}}